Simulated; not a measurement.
{"formula": "Sr3ZnSn2", "space_group": "Pnma", "property": "orbital make-up of the electronic states", "method": {"name": "r²SCAN, with Löwdin's projections of the states", "program": "our DFT code", "known_error": "In our tests on 61 crystals, our DFT code and VASP agreed within 0.05 eV on a centre and 1 point on a share nine times in ten, but another choice of orbitals often changes a share by 10 to 60% of itself, and typically moves a centre by 0.1 eV, or by 0.3 for an early metal's d and 0.7 for a metal's p."}, "notes": ["Our DFT code projects the states on free atoms' orbitals, made orthogonal by Löwdin's method, and our own script averages over energy, so counts and shares are approximate.", "A shell's centre is the mean energy of the middle 80% of its filled states, over all its element's atoms, and its marks are the means around their 10% and 90% points. Its count includes its share of the bonds, so a formally empty shell has one too.", "In our tests against measurement (in arXiv:1505.05245 and arXiv:2007.11150), r²SCAN put the d states of Zn and Cd 1.6 to 3.2 eV too high.", "Energies are from the Fermi level, and states are counted down to −17 eV. A shell may have gaps between its marks, so its centre is a mean and needn't be a level. Weight in a distant band can pull a mark far out, and the centre too.", "Densities of states are of both spins, and are converged to about 5%, except beside narrow peaks and in dips. Those at the Fermi level are averaged over about 0.1 eV, so beside a steep edge they take in its tail.", "The rest of the states lies in shells that aren't named, such as most elements' outer s, or in no orbital, as between the atoms. Most metals' empty p shells aren't projected on, so their neighbours' counts and shares take in part of that weight.", "The empty d shell of Sr is projected on for the shares, and not for the counts.", "The d shell of Sr is wide enough to take in part of the neighbours' states, so its weight at the Fermi level can be too high.", "These states are calculated without spin–orbit coupling, which would split Sn 5p."], "structure": {"cell": {"a": 13.075, "b": 4.738, "c": 13.133}, "sites": [["Sr", "4c", 0.0581, 0.25, 0.1205], ["Sr", "4c", 0.2062, 0.25, 0.8078], ["Sr", "4c", 0.3772, 0.25, 0.0593], ["Zn", "4c", 0.1299, 0.25, 0.3711], ["Sn", "4c", 0.3039, 0.25, 0.4899], ["Sn", "4c", 0.4701, 0.25, 0.8151]], "relaxed_in": "r²SCAN", "starting_structure": "a calculated one from the Alexandria database"}, "values": {"filled_shells": {"Zn 3d": {"electrons_per_atom": 10.0, "centre_eV": -7.63, "lower_mark_eV": -7.9, "upper_mark_eV": -7.3}, "Sn 5s": {"electrons_per_atom": 1.7, "centre_eV": -7.05, "lower_mark_eV": -8.1, "upper_mark_eV": -4.4}, "Sn 5p": {"electrons_per_atom": 4.3, "centre_eV": -1.51, "lower_mark_eV": -3.4, "upper_mark_eV": -0.6}}, "states_at_the_fermi_level_per_eV_per_atom": 0.37, "mean_states_per_eV_per_atom_in_ranges_from_the_fermi_level": {"−1.5 to 0 eV": 0.66, "−0.3 to 0 eV": 0.23, "0 to 0.3 eV": 0.59, "0 to 1.5 eV": 0.57}, "shares_at_the_fermi_level_percent": {"Sr 4d": 55, "Sn 5p": 25, "Sn 5s": 1, "the rest": 19}, "states_at_the_fermi_level_per_eV_per_atom_of_its_element": {"Sr 4d": 0.41, "Zn 3d": 0.005, "Sn 5s": 0.008, "Sn 5p": 0.28}}, "ground_state": {"method": "r²SCAN", "program": "our DFT code", "energy_above_hull_meV_per_atom": 34, "magnetic_order": "none"}, "notes_on_the_results": {"notes": ["Within 1.5 eV of the Fermi level the density of states, per eV and atom and averaged over about 0.1 eV, is highest (1.00) at −1.15 eV. It stays above half of that from −1.63 to −0.53 eV, which reaches beyond those 1.5 eV. Within 1.5 eV of the Fermi level it is lowest (0.18) at −0.35 eV."]}, "run_times": {"this_property": ["Our DFT code, r²SCAN single point with density of states, 2 runs (24 atoms, 72 k-points, 350-point k-mesh for the density of states): 1.7 min each on 16 vCPUs (AMD EPYC).", "Of these, the runs added for the analysis of the shells (methods run: r²SCAN) used 28 vCPU-minutes.", "Of these, the runs added for the analysis of the Fermi level (methods run: r²SCAN) used 27 vCPU-minutes.", "A calculation may also rest on runs that weren't added for it."]}}